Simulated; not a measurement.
{"formula": "In3Sn", "space_group": "C2/m", "property": "Bader charges", "method": {"name": "r²SCAN, with Bader's analysis of the density", "program": "our DFT code", "known_error": "In our tests on over 100 crystals, our DFT code's and VASP's mean charges of an element differed by 0.01 e in the median, and by about 0.3 e at most, in perchlorates, where our DFT code's match a calculation with all the electrons."}, "notes": ["A Bader charge is not an oxidation state: in a salt it's usually smaller, and in an alloy it also counts how the atoms share the space.", "Our own script averages the atoms' charges, and gives any maximum of the density on a bond between two like atoms of a non-metal or metalloid to those atoms.", "Electrons between the atoms, as in an electride, count as an atom's unless the density has a maximum there.", "The values leave out spin–orbit coupling.", "The remaining notes are on the crystal's structure and ground state.", "r²SCAN puts grey tin, the reference for Sn, about 0.1 eV per atom too far below white tin, the metal (against the real difference in Mehl et al., arXiv:2010.07168). So a metal's formation energy can be about 0.1 eV too high for each Sn atom, as our fit to measured intermetallics also finds, with a wide scatter. That changes its energy above the hull only where elemental Sn is a competing phase."], "values": {"mean_charges_e": {"In": 0.04, "Sn": -0.13}, "mean_basin_volumes_Å3": {"In": 26.0, "Sn": 28.4}}, "structure": {"cell": {"a": 10.886, "b": 3.255, "c": 6.031, "beta": 95.2}, "sites": [["In", "2a", 0, 0, 0], ["In", "4i", 0.2491, 0, 0.7521], ["Sn", "2d", 0, 0.5, 0.5]], "relaxed_in": "r²SCAN", "starting_structure": "a calculated one from the Alexandria database"}, "ground_state": {"method": "r²SCAN", "program": "our DFT code", "energy_above_hull_meV_per_atom": 72, "magnetic_order": "none"}, "run_times": {"this_property": ["Our DFT code, r²SCAN single point with Bader charges (4 atoms, 2,000 k-points): 13 s on 16 vCPUs (AMD EPYC)."]}}